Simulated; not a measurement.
{"property": "adsorption energy", "adsorbate": "pyrrole", "adsorbate_name": "pyrrole", "adsorbate_formula": "C4H5N", "surface": "a free monolayer of MoS₂", "series": ["Adsorption of aromatic rings on a free monolayer of MoS₂, changing the ring"], "definition": "The energy of the slab with one adsorbate, less those of the relaxed clean slab and the free adsorbate, so that a negative one means binding. It has no zero-point, thermal or spin–orbit term.", "method": "Plane-wave PAW DFT, with a dipole correction and Gaussian smearing of 0.01 eV, extrapolated to none. r²SCAN+rVV10 relaxed the slabs at a cutoff of 570 eV with a shifted 2×2 mesh. rev-vdW-DF2, RPBE-D3, HSE06-D3 and ωB97M-V are self-consistent single points on those structures, at 510 eV (570 for ωB97M-V). D3 is the dftd3 library's, with zero damping for RPBE and Becke–Johnson damping for HSE06. The free adsorbate is in a box, at Γ, relaxed from a conformer that the learned potential OrbMol chose. The DFT code's cutoffs are the middle of a smooth edge, and its single points have its search for lower electronic states. The slab's runs have no spin, and that with the adsorbate was tested for a magnetic state.", "slab": "The sheet has the bulk crystal's lattice, and one atom is held so that it can't drift. Its cell has 32 S and 16 Mo, and one adsorbate on one side, which is 0.72 per nm².", "search": "The learned potential PET-MAD with D3 and another learned potential proposed poses from 240 starts and 48 further moves. DFT took a few steps in 10 trials, and went on to relax 3. The search was for the whole molecule, and didn't look for its reactions, whose products may lie much lower. Starts were put in contact, so a barrier may lie between the gas and a structure here.", "known_errors": "Against 9 measured energies of hydrocarbons, N₂ and CO on graphite or graphene, r²SCAN+rVV10 passed our check. It missed them by 0.01 eV on average (3% of their mean), and changes between like cases by 0.02 eV (7%). The other methods' errors in the energies were 6% in rev-vdW-DF2 and 6% in RPBE-D3. No other layered crystal was checked, so this case counts as unchecked. In 76 adsorptions of molecules on silicon and, less often, its oxide and nitride, mostly weak ones, the mean differences from our values corrected to CCSD(T) were 8% (0.05 eV) for r²SCAN+rVV10, 10% for rev-vdW-DF2, 12% for ωB97M-V, 15% for RPBE-D3 and 17% for HSE06-D3. In 70 random cases, two searches that were at least as thorough as this one differed by over 0.05 eV in five (by up to 1.2 eV, or about 50%), and in a sixth only one of them found a minimum with the molecule whole. So a lower structure is missed in a few per cent or more. In 25 cases, 1.3 to 2 times the area moved the energy by 0.02 eV on average (1%), and 0.19 at most. In 27 cases on nine crystalline faces, a slab half as thick again moved it by 0.01 eV on average (1%) and 0.08 at most, but on rutile TiO₂(110) the thickness moved it by up to 0.3 eV (12%).", "adsorption_energy_eV": {"r²SCAN+rVV10": -0.49, "rev-vdW-DF2": -0.46, "RPBE-D3": -0.49, "HSE06-D3": -0.62, "ωB97M-V": -0.55}, "agreement": "The 5 functionals agree on the sign. They span 0.16 eV, or 33% of r²SCAN+rVV10's value.", "in_r²SCAN+rVV10": {"geometry": {"about": "A bond here is a distance within 0.4 Å of the sum of two covalent radii, or 0.3 Å with H.", "binding": "No atom of it is within bonding distance of the surface, and it has no ordinary hydrogen bond.", "pair_that_comes_nearest_to_a_bond_ang": {"adsorbate N to surface S": 3.22}, "height_of_its_lowest_N_over_the_outermost_S_ang": 2.95, "largest_move_in_the_slab_but_for_H_ang": {"S": 0.01}, "shortest_distance_to_its_periodic_images_ang": 8.5}, "parts_of_the_energy_eV": {"straining_the_slab": 0.0, "straining_the_adsorbate": 0.0, "joining_the_two_in_those_shapes": -0.49}, "rVV10's_term_within_the_whole_eV": -0.29, "bader_charges_e": {"net_on_the_adsorbate's_atoms": 0.06}, "dipole_of_the_free_adsorbate_debye": 1.89, "shift_of_the_vacuum_level_on_adsorption_eV": -0.13, "structure": {"about": "In Å, from the slab's nearest atom, with z along the outward normal.", "cell_ang": [[12.693, 0.0, 0.0], [-6.346, 10.992, 0.0], [0.0, 0.0, 24.0]], "adsorbate": ["C 1.83 -3.86 3.19", "C 2.63 -2.69 3.22", "C 1.79 -1.61 3.06", "N 0.51 -2.09 2.95", "C 0.52 -3.46 3.02", "H 2.17 -4.87 3.28", "H 3.70 -2.63 3.34", "H 1.98 -0.55 3.03", "H -0.31 -1.53 2.80", "H -0.39 -4.03 2.95"], "nearest_atoms_of_the_slab": ["S 0.00 0.00 0.00", "S 1.59 -2.75 -0.01", "S 3.17 0.00 0.00", "S -1.58 -2.74 0.00", "S 0.00 -5.49 0.00", "S 3.17 -5.49 0.00", "S 4.75 -2.74 0.00", "S -3.17 0.00 0.00", "S -3.17 -5.49 0.00", "Mo 0.00 -1.83 -1.56"]}}, "orbital_levels_from_the_vacuum_eV": {"about": "A thin slab's edges differ from a thick crystal's, and may be those of either face. An empty level within 1.2 eV of the vacuum is left out.", "r²SCAN+rVV10": {"clean_slab_over_the_whole_zone": {"highest_filled": -6.16, "lowest_empty": -4.4}, "free_adsorbate": {"highest_filled": -5.29}, "clean_slab_on_the_mesh": {"highest_filled": -6.19, "lowest_empty": -4.34}, "with_the_adsorbate_on_the_mesh": {"highest_filled": -5.64, "lowest_empty": -4.21, "shares_of_those_on_the_adsorbate": [0.93, 0.0]}}, "HSE06": {"clean_slab_over_the_whole_zone": {"highest_filled": -6.38, "lowest_empty": -4.23}, "free_adsorbate": {"highest_filled": -5.79}, "clean_slab_on_the_mesh": {"highest_filled": -6.44, "lowest_empty": -4.16}, "with_the_adsorbate_on_the_mesh": {"highest_filled": -6.05, "lowest_empty": -4.07, "shares_of_those_on_the_adsorbate": [0.92, 0.0]}}}, "runs_below": "They are those on the slab with its adsorbate, and any that ran out of memory. The references' had like inputs, and are left out with their warnings. The first steps were stopped after six on purpose, which the DFT code can call a failure.", "run_times": ["relaxations with a learned potential, and not DFT (58 atoms): 14 s on one shared H100.", "search for poses with the learned potential PET-MAD-S 1.6.0 and D3 (58 atoms): 483 s on 16 vCPUs (Intel Xeon).", "r²SCAN+rVV10 first steps from several poses in the DFT code, 3 runs (58 atoms): 267 to 674 s each on 8 vCPUs (AMD EPYC).", "r²SCAN+rVV10 relaxation, 3 runs (58 atoms): 52 to 491 s each on 8 vCPUs (AMD EPYC).", "r²SCAN+rVV10 single point, 2 runs (58 atoms): 574 to 1,701 s each on 8 vCPUs (AMD EPYC, Intel Xeon).", "rev-vdW-DF2 and RPBE single points (58 atoms): 138 s on 8 vCPUs (Intel Xeon).", "HSE06 single point (58 atoms): 673 s on 8 vCPUs (AMD EPYC).", "run in the DFT code that needed more memory: 1,906 s on 8 vCPUs (Intel Xeon).", "ωB97M-V single point (58 atoms): 3,226 s on 16 vCPUs (Intel Xeon)."]}